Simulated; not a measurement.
{"formula": "Sc3Ni4As4", "space_group": "Immm", "property": "optical response and colour of a metal", "method": {"name": "r²SCAN", "program": "dft", "known_error": "In our tests on 21 metals, its reflectance near 633 nm missed the measured one by 4 percentage points in the median, but by 19 to 28 in copper, TiN and AuAl₂, and in an earlier test by 38 in VN."}, "notes": ["The spectrum is that of independent particles, without local fields or spin–orbit coupling. The free electrons' damping isn't calculated, but taken as 0.1 eV. The transitions between bands are smeared by 0.1 eV, and their lifetimes, which would smooth peaks and dips, are left out.", "A reflectance is a flat surface's at normal incidence, and the colour is that of its mirror reflection in daylight. They and ε are means over polarisations. The film is free-standing and has that mean ε, and the sunlight is AM1.5G. The sphere is far smaller than the wavelength, and a value for a range is a mean over photon energy.", "The lowest plasmon is taken as the first energy at which ε₁ rises through zero with an ε₂ under 2, or under 5 if that zero is sharp. The strongest peak of energy loss can lie far higher. Over 8 eV ε₁ often grazes zero, so the plasmon can be many eV wide, and another zero could have counted. Its energy hasn't been tested against measurement."], "structure": {"cell": {"a": 3.885, "b": 6.572, "c": 12.783}, "sites": [["Sc", "2a", 0, 0, 0], ["Sc", "4j", 0.5, 0, 0.3735], ["Ni", "8l", 0, 0.3019, 0.3237], ["As", "4h", 0, 0.2077, 0.5], ["As", "4i", 0, 0, 0.2166]], "relaxed_in": "r²SCAN", "starting_structure": "a calculated one from the Open Quantum Materials Database"}, "values": {"unscreened_plasma_energy_of_free_electrons_eV": 2.7, "least_unscreened_plasma_energy_over_polarisations_eV": 2.03, "polarisation_of_plasmon_and_onset": "along a", "lowest_plasmon_eV": 18.71, "interband_onset_eV": null, "reflectance_percent": {"450 nm": 45, "550 nm": 46, "633 nm": 52, "650 nm": 52}, "permittivity_at_633_nm": {"ε1": 3.3, "ε2": 21}, "interband_ε2": {"0.5 eV": 25, "0.75 eV": 27, "1 eV": 22, "1.25 eV": 21, "1.5 eV": 19, "2 eV": 19, "3 eV": 14, "5 eV": 9.6}, "colour_CIELAB": {"L*": 74, "a*": 2, "b*": 2, "C*": 3}, "sunlight_absorbed_by_an_opaque_piece_percent": 50, "daylight_through_a_10_nm_film_percent": 26, "width_of_hyperbolic_range_eV": 0.0, "absorption_of_a_small_sphere_in_water_um2_per_um3": {"400 to 700 nm": 14, "700 to 1350 nm": 4.9}, "mean_interband_ε2_from_800_to_2500_nm": 23}, "ground_state": {"method": "r²SCAN", "program": "dft", "energy_above_hull_meV_per_atom": 16, "magnetic_order": "none"}, "notes_on_the_results": {"notes": ["The free electrons' plasma energy is 2.70 eV (3.0 along a, 2.9 along b and 2.0 along c). The plasmon is given for light polarised along a, where the crystal conducts best. That polarisation's ε₁ first rises through zero at 0.71 eV, but with an ε₂ of 24 that is too damped to count as a plasmon. The lowest zero that is sharp, or has little loss, is the plasmon at 18.71 eV.", "Up to 8 eV, the mean ε₂ of the transitions between bands has a local peak of 11 at 4.4 eV. For light polarised along a, the ε₂ of the transitions between bands is already over 1 at 0.3 eV, the lowest energy that is looked at, so no onset is given. A clear window, in which it stays under 1 just above the plasmon, is looked for only where the plasmon lies under 5 eV.", "At 633 nm, depending on the polarisation, it reflects 48% along a, 54% along b and 53% along c, a contrast of 6 points.", "The absorption of a small sphere of it in water has no strong, clear peak between 0.5 and 5 eV, but rises to 40 μm² per μm³ by 5 eV. The sphere's plasmon needs ε₁ near −3.5 and a small ε₂.", "From 3.03 eV to 3.66 eV, ε₁ is negative for one polarisation and positive for another, and that is the widest of several such stretches. But to count as hyperbolic it has to be larger in size than ε₂ in both, and no such range is 0.05 eV wide. Within that stretch it comes nearest at 3.16 eV, where ε is 2.1 + 11i along a, −1.7 + 12i along b and 0.26 + 16i along c."]}, "run_times": {"this_property": ["r²SCAN single point with independent-particle optics (11 atoms, 432 k-points, 169 bands, k·p interpolation between the k-points): 2.9 min on 4 vCPUs (AMD EPYC)."]}}